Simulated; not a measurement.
{"formula": "Si3P4", "space_group": "P-43m", "property": "surface energy and band edges", "of": {"face": "(1 1 1)", "terminations": ["P, with 3 P at 0.27 Å beneath it as cut", "3 Si, with 3 P at 0.67 Å beneath it as cut"]}, "method": {"name": "r²SCAN on a slab, with HSE06 for the band edges that are marked so", "program": "dft", "known_error": "We haven't tested such a face's values against measurement."}, "notes": ["The surface stress is rough: in our test on one face of a metal, it went from 0.8 to 1.9 N/m with the mesh and the thickness.", "The cut breaks 6.7 Si–P (2.27 Å) bonds per nm², for the two new faces together.", "The slab's two sides differ, so its energy and stress are their means, and any pair of numbers is in the order of the terminations.", "The slab is bare and stoichiometric. A learned potential (PET-OMat) chose its cut and starting positions, from which r²SCAN relaxed it, with its middle held. A reconstruction may have been missed."], "caution": "Some of these results are doubtful; see the notes after them.", "structure": {"cell": {"a": 5.083}, "sites": [["Si", "3c", 0, 0.5, 0.5], ["P", "4e", 0.2274, 0.2274, 0.2274]], "relaxed_in": "r²SCAN", "starting_structure": "a calculated one from the Alexandria database", "slab": {"atoms": 42, "thickness_A": 17.6, "surface_cell": {"a": 7.19, "b": 7.19, "gamma": 60.0}}}, "values": {"mean_surface_energy_J_per_m2": 0.95, "ionisation_energy_eV": null, "electron_affinity_eV": null, "mean_tensile_surface_stress_averaged_over_directions_N_per_m": 0.4, "outer_atoms_move_out_from_slab_middle_A": [{"P": -0.01}, {"Si": {"least": -0.78, "greatest": 0.39}}]}, "ground_state": {"method": "r²SCAN", "program": "dft", "energy_above_hull_meV_per_atom": 31, "magnetic_order": "none"}, "notes_on_the_results": {"notes": ["Once relaxed, the slab seems to have an electric field inside, which tilts its levels from one face to the other. So its levels are unreliable, and aren't given as values.", "Relaxing forms new P–P bonds of 2.27 Å.", "It moves P atoms by up to 1.1 Å, so the values are of a face that has rearranged, and may no longer end as it was cut.", "The slab has no gap, because its faces have states of their own or charge passes between them. Moments or a larger reconstruction could open a gap and lower the energy.", "The remaining notes are on the crystal's structure and ground state.", "At its size, the gap in r²SCAN is typically 20 to 40% too narrow, by our tests, and can be under half the real one."]}, "run_times": {"this_property": ["The learned potential PET-OMat, first guess at the structure, which DFT may not use (7 atoms): 14 s on 4 vCPUs (AMD EPYC).", "The learned potential PET-OMat, screening and relaxations of candidate slabs, 3 runs (at most 128 atoms): from 51 s (1 face) to 7.3 min (9 faces) on 16 vCPUs (Intel Xeon), summing to 9.3 min.", "r²SCAN single point, 17 runs: from 9 s (28 atoms, 36 k-points, cell with vacuum) to 2.4 min (84 atoms, 40 k-points, cell with vacuum) on 16 vCPUs (AMD EPYC), summing to 11 min.", "r²SCAN single point, 8 runs: from 6 s (7 atoms, 192 k-points) to 29 s (7 atoms, 1,672 k-points) on 4 vCPUs (AMD EPYC), summing to 2.1 min.", "r²SCAN single point, 6 runs: from 5 s (14 atoms, 112 k-points) to 48 s (7 atoms, 1,472 k-points) on 4 vCPUs, summing to 2.3 min.", "r²SCAN single point, 2 runs (cell with vacuum): 34 s (56 atoms, 16 k-points) and 81 s (28 atoms, 64 k-points) on 16 vCPUs.", "r²SCAN relaxation in a fixed cell, 4 runs (cell with vacuum): from 22 s (21 atoms, 25 k-points, 6 steps) to 2.2 min (56 atoms, 9 k-points, 9 steps) on 4 vCPUs, summing to 5.9 min.", "r²SCAN relaxation in a fixed cell (28 atoms, 36 k-points, cell with vacuum, 6 steps): 31 s on 16 vCPUs (AMD EPYC).", "r²SCAN relaxation in a fixed cell, 7 runs (cell with vacuum): from 16 s (28 atoms, 25 k-points, 6 steps) to 89 s (42 atoms, 36 k-points, 8 steps) on 16 vCPUs (AMD EPYC), summing to 5.1 min.", "r²SCAN single point with band energies, 3 runs (cell with vacuum): from 18 s (28 atoms, 36 k-points, bands at 24 k-points) to 99 s (84 atoms, 16 k-points, bands at 20 k-points) on 16 vCPUs (AMD EPYC), summing to 2.7 min.", "r²SCAN single point with band energies, 2 runs (7 atoms, bands at 1 k-point): 5 s (108 k-points) and 5 s (128 k-points) on 4 vCPUs (AMD EPYC).", "HSE06 single point with band energies (7 atoms, 108 k-points, bands at 2 k-points): 7 s on 16 vCPUs (AMD EPYC).", "HSE06 single point, 5 runs (cell with vacuum): from 26 s (21 atoms, 16 k-points) to 72 s (42 atoms, 9 k-points) on 16 vCPUs (AMD EPYC), summing to 4.4 min.", "Together these used 10 vCPU-hours.", "These runs were for 6 cuts of its faces together."]}}